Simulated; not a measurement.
{"formula": "In5SnSb3Te", "space_group": "P1", "property": "spin–orbit splittings at the band edges", "method": {"name": "r²SCAN with spin–orbit coupling", "program": "dft", "known_error": "In our tests on 11 semiconductors with no atom heavier than tellurium, r²SCAN's split-off energies were typically 5% under the measured ones (in Carrier and Wei, arXiv:cond-mat/0403409), while its gaps are usually too narrow, and its spin splittings have had only one test against measurement (Sakano et al., arXiv:1205.3005)."}, "notes": ["The bands, and so the gap, were made self-consistent with spin–orbit coupling, with no atom moved.", "The remaining notes are on the crystal's structure and ground state.", "Without spin–orbit coupling, a narrow gap in r²SCAN+rVV10 of a compound of Sb, Te, Hg or Tl can be too wide as well as too narrow."], "values": {"r²SCAN_gap_without_the_coupling_eV": 0.09, "r²SCAN_gap_with_the_coupling_eV": 0.0}, "structure": {"cell": {"a": 6.549, "b": 8.034, "c": 8.017, "alpha": 80.25, "beta": 65.87, "gamma": 65.92}, "sites": [["In", "1a", 0, 0, 0], ["In", "1a", 0.1793, 0.4049, 0.201], ["In", "1a", 0.3926, 0.8074, 0.385], ["In", "1a", 0.602, 0.1951, 0.5753], ["In", "1a", 0.7985, 0.6151, 0.7836], ["Sn", "1a", 0.0499, 0.1037, 0.2897], ["Sb", "1a", 0.2497, 0.5044, 0.49], ["Sb", "1a", 0.4368, 0.9036, 0.6896], ["Sb", "1a", 0.8452, 0.704, 0.0877], ["Te", "1a", 0.642, 0.3071, 0.8876]], "relaxed_in": "r²SCAN+rVV10", "starting_structure": "a calculated one from the Materials Project"}, "ground_state": {"method": "r²SCAN+rVV10", "program": "dft", "energy_above_hull_meV_per_atom": 10, "magnetic_order": "none"}, "notes_on_the_results": {"notes": ["With the coupling any gap is under 0.05 eV in this functional, so there are no band edges to tell of.", "HSE06 with the coupling keeps a gap, of 0.09 eV."]}, "run_times": {"this_property": ["r²SCAN single point, 2 runs (10 atoms): 16 s (36 k-points) and 2.7 min (288 k-points) on 4 vCPUs (Intel Xeon).", "r²SCAN single point with band energies, 3 runs (10 atoms, 150 k-points): from 38 s (bands at 7 k-points) to 1.9 min (bands at 324 k-points) on 4 vCPUs, summing to 3.5 min.", "r²SCAN+SOC single point with band energies (10 atoms, 80 k-points, with a search for the band edges over many further k-points): 1.9 min on 16 vCPUs (AMD EPYC).", "Together these used 56 vCPU-minutes."]}}